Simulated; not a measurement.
{"formula": "KLiSrBr4", "space_group": "P2_1/m", "property": "orbital make-up of the electronic states", "method": {"name": "r²SCAN+rVV10, with Löwdin's projections of the states", "program": "our DFT code", "known_error": "In our tests on 61 crystals, our DFT code and VASP agreed within 0.05 eV on a centre and 1 point on a share nine times in ten, but another choice of orbitals often changes a share by 10 to 60% of itself, and typically moves a centre by 0.1 eV, or by 0.3 for an early metal's d and 0.7 for a metal's p."}, "notes": ["Our DFT code projects the states on free atoms' orbitals, made orthogonal by Löwdin's method, and our own script averages over energy, so counts and shares are approximate.", "A shell's centre is the mean energy of the middle 80% of its filled states, over all its element's atoms, and its marks are the means around their 10% and 90% points. Its count includes its share of the bonds, so a formally empty shell has one too.", "Energies are from the valence-band top, and states are counted down to −17 eV. A shell may have gaps between its marks, so its centre is a mean and needn't be a level. Weight in a distant band can pull a mark far out, and the centre too.", "The shares of the highest filled and the lowest empty state are means over any states that are degenerate with them. Those within 0.3 eV can differ, since a flatter band nearby can outweigh that state.", "The empty d shell of Sr is projected on for the shares, and not for the counts.", "The d shell of Sr is wide enough to take in part of the neighbours' states, so its weight in the filled states can be too high.", "These states are calculated without spin–orbit coupling, which would split Br 4p.", "The remaining notes are on the crystal's structure and ground state.", "The gap of a halide in r²SCAN+rVV10 is typically 25 to 35% too narrow, by our tests."], "caution": "Some of these results are doubtful; see the notes after them.", "values": {"filled_shells": {"K 3p": {"electrons_per_atom": 6.0, "centre_eV": -12.09, "lower_mark_eV": -12.2, "upper_mark_eV": -12.0}, "Br 4p": {"electrons_per_atom": 5.8, "centre_eV": -1.26, "lower_mark_eV": -2.2, "upper_mark_eV": -0.5}}, "shares_within_0.3_eV_of_the_valence_band_top_percent": {"Br 4p": 98, "Sr 4d": 1, "the rest": 1}, "shares_within_0.3_eV_of_the_conduction_band_bottom_percent": {"Sr 4d": 11, "Br 4p": 3, "the rest": 86}, "shares_of_the_highest_filled_state_percent": {"Br 4p": 98, "Sr 4d": 1}, "shares_of_the_lowest_empty_state_percent": {"Sr 4d": 7, "Br 4p": 1, "the rest": 93}}, "structure": {"cell": {"a": 7.088, "b": 7.183, "c": 8.843, "beta": 108.42}, "sites": [["K", "2e", 0.2508, 0.25, 0.4399], ["Li", "2e", 0.7302, 0.25, 0.808], ["Sr", "2e", 0.2716, 0.25, 0.943], ["Br", "2e", 0.9296, 0.25, 0.6301], ["Br", "2e", 0.9354, 0.25, 0.0895], ["Br", "4f", 0.4886, 0.5054, 0.7675]], "relaxed_in": "r²SCAN+rVV10", "starting_structure": "a calculated one from the Alexandria database"}, "ground_state": {"method": "r²SCAN+rVV10", "program": "our DFT code", "energy_above_hull_meV_per_atom": 39, "magnetic_order": "none"}, "notes_on_the_results": {"notes": ["The highest energy at which K 3p holds most of the states is −12.02 eV, and the next band begins 9.15 eV above that.", "The rest of the states lies in shells that aren't named, such as most elements' outer s, or in no orbital, as between the atoms. At the conduction-band bottom it is so large that the named shells are a poor description. Most metals' empty p shells aren't projected on, so their neighbours' counts and shares take in part of that weight."]}, "run_times": {"this_property": ["Our DFT code, r²SCAN+rVV10 single point with density of states, 2 runs (14 atoms, 48 k-points, 504-point k-mesh for the density of states): 18 to 19 s each on 16 vCPUs (AMD EPYC).", "Of these, the runs added for the analysis of the shells (methods run: r²SCAN+rVV10) used 5.1 vCPU-minutes.", "Of these, the runs added for the analysis of the band edges (methods run: r²SCAN+rVV10) used 4.8 vCPU-minutes.", "A calculation may also rest on runs that weren't added for it."]}}